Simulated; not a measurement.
{"material": "a (110) superlattice of rutile TiO₂ and SnO₂, with 1 and 1 planes of cations in turn, stress-free", "wanted": "its energy against competing phases", "series": ["a (110) superlattice of rutile TiO₂ and another oxide, with 1 and 1 planes of cations in turn, stress-free: that oxide changes", "a (hkl) superlattice of rutile TiO₂ and SnO₂, with 1 and 1 planes of cations in turn, stress-free: the layers' plane changes", "a (110) superlattice of rutile TiO₂ and SnO₂, stress-free: the number of planes of each changes"], "method": "Plane-wave PAW DFT in VASP 6.6.1 (a patched build, r10), at 0 K and without spin, in a neutral periodic cell, Ti₄Sn₄O₁₆. It has a cutoff of 600 eV, mostly the GW potentials, a correction for Pulay stress, and 12 k-points, moved a quarter of a step off Γ. The learned potential PET-MAD searched for distortions from 34 shaken starts, and PBEsol relaxed its lowest 3 minima and went on from the lowest. Each functional relaxed the atoms and the lattice itself, and went on downhill wherever a vibration at Γ was unstable, alone or with a strain, whose stiffness was taken from the learned potential. So only distortions with this cell's period were tried. Each other phase has its own search and relaxations, in a cell and on a k-mesh of its own. HSE06's energies are for the r²SCAN+rVV10 structures, as PBEsol's on a fine k-mesh plus the hybrid's change from it on a coarse one.", "definitions": "A formula unit is that of the undoped host, TiO₂, with its share of any added or missing atoms. Energies have no zero-point or thermal part, and no surfaces. A cell's framework is the bonds of the cations on Ti's sites, up to 1.3 times each one's mean length. The cell counts as its phase while it keeps most of the ideal framework's bonds, gains few others, and keeps roughly its shape, so it may be tilted, distorted, or rebuilt around a dopant. Coordinations are Hoppe's effective ones. Other compounds of these elements, which weren't tried, may lie lower.", "known_errors": ["Against measurements, where the first method is judged by marks that were set beforehand.", "The enthalpy from undoped rutile to anatase, brookite and α-PbO₂-type TiO₂, in r²SCAN+rVV10, PBEsol, the LDA and HSE06: 3 changes are off by 169%, 287%, 240% and 305% of their mean size (mark 50%); the sign is right in 0, 0, 0 and 0 of 3 (mark 100%). That misses.", "No superlattice has a check against measurements.", "No energy of splitting has a check against measurements.", "In four cases, finer k-meshes moved these energies by up to 1.5 meV per formula unit (6% of that difference), and HSE06's by up to 4 meV (1% of that one).", "The learned potential slightly favours polar forms. Of the first 135 cells that were searched again from another seed, two ended lower, by 1 and 4 meV per formula unit. "], "a_formula_unit_could_split_into": {"rutile TiO₂": 0.5, "rutile SnO₂": 0.5}, "its energy over the compounds into which it could split, in meV per formula unit": {"r²SCAN+rVV10": 88.0, "PBEsol": 89.5, "LDA": 102.6, "HSE06": 82.8, "methods_agree_on_the_sign": "yes"}, "each_phase_in_r²SCAN+rVV10": {"rutile": {"space_group": "Pm", "a_b_c_A": [4.692, 4.692, 3.08], "volume_per_formula_unit_A3": 33.9, "mean_bond_A_and_coordination": {"Ti": [1.953, 5.4], "Sn": [2.038, 6.0]}, "framework's_bonds": {"ideal": 48, "lost": 0, "new": 0}, "largest_shift_from_an_ideal_site_A": 0.21, "HSE06_gap_eV": 3.72}, "rutile TiO₂": {"space_group": "P4_2/mnm", "a_b_c_A": [4.584, 4.584, 2.951], "volume_per_formula_unit_A3": 31.0, "mean_bond_A_and_coordination": {"Ti": [1.954, 6.0]}, "framework's_bonds": {"ideal": 48, "lost": 0, "new": 0}, "largest_shift_from_an_ideal_site_A": 0.0, "HSE06_gap_eV": 3.4}, "rutile SnO₂": {"space_group": "P4_2/mnm", "a_b_c_A": [4.747, 4.747, 3.201], "volume_per_formula_unit_A3": 36.07, "mean_bond_A_and_coordination": {"Sn": [2.061, 6.0]}, "framework's_bonds": {"ideal": 48, "lost": 0, "new": 0}, "largest_shift_from_an_ideal_site_A": 0.01, "HSE06_gap_eV": 2.91}}, "run_times": ["a search with the learned potential PET-MAD, 3 runs (24 atoms): 56 to 94 s each on 16 vCPUs (AMD EPYC).", "PBEsol permittivity and Born charges by perturbation theory in Quantum ESPRESSO (24 atoms): 1,914 s on 16 vCPUs (Intel Xeon).", "PBEsol forces on displaced atoms in Quantum ESPRESSO, 3 runs (24 atoms): 444 to 522 s each on 16 vCPUs (AMD EPYC, Intel Xeon)."]}